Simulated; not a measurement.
{"material": "amorphous SiO₂/largely crystalline HfO₂ with an oxide layer of 75% Na and 25% Mo", "family": "dipole layers between amorphous silica and largely crystalline hafnia", "design": {"dopant": "Na", "codopant": "Mo", "share": 25}, "added_cations_1e14_per_cm2": {"Mo": 1.81, "Na": 5.44}, "method": "Learned potentials made this structure. NEP89 quenched the two films, and PET-MAD relaxed them, and then, with every mass set to 25 u, melted the middle of the stack at 5000 K, held it at 3200 K for 4.5 ps, cooled it to 1400 K in 9 ps and then to 100 K, and relaxed it. r²SCAN at 500 eV (PAW, Γ point, dipole correction) then relaxed it for up to 12 steps, towards 0.12 eV/Å. Atoms tagged 0 stayed where the potentials put them, and those tagged 2 moved as one body. The undoped stacks' and crystalline oxides' values were calculated beforehand in the DFT code, with the same PAW files. A threshold shift is the vacuum step of a blank, which is the same stack with a layer of HfO₂, less this stack's.", "check_against_measurements": "This method missed its check: for six elements, differences between mean shifts were 0.32 V off, where 0.25 was allowed and predicting no change gives 0.44. That supports a large change's direction, and not its size. The other quantities are unchecked. No measured shift was compared for Mo. No measured shift was compared for Na.", "limits": "There is no silicon channel, gate metal or fixed charge, and the layer was put at the interface by hand. The potentials have no explicit long-range electrostatics. PET-MAD's energies favour large dipoles more than r²SCAN's do, so it probably exaggerates differences between layers. The slab's free faces can set its gap. The melt's height is fixed by an assumed volume for each oxide, which the added thickness mostly repeats.", "note": "This is one small glass. Its step scatters from glass to glass by 0.6 to 1.2 V, depending on the layer, so only the mean of many is a prediction. A state's shares are as the DFT code divides it among the atoms, and another division would give other shares.", "zero_of_the_shifts": "The blank only adds HfO₂ to HfO₂, which should shift nothing, yet its vacuum step lies 0.26 ± 0.05 V from that of the stack with no layer, for an unknown cause. So the zero of these shifts is unsure by about that much, and those from the blank were mostly more negative than the measured ones.", "threshold_shift_of_all_cells_V": {"mean": -1.388, "standard_error": 0.07, "cells": 127, "mean_from_the_stack_with_no_layer": -1.122}, "r2SCAN": {"vacuum_step_hafnia_less_silica_eV": 1.439, "slab_gap_eV": 0.505, "highest_filled_state_shares": {"O": 0.93, "Si": 0.0, "Hf": 0.06, "Na": 0.01, "Mo": 0.0}, "lowest_empty_state_shares": {"O": 0.36, "Si": 0.02, "Hf": 0.02, "Na": 0.01, "Mo": 0.6}, "threshold_shift_V": -2.856, "largest_force_left_eV_per_angstrom": 0.114, "dopants": {"Mo": {"effective_coordination_number": 4.22, "oxygen_bond_angstrom": 1.814, "share_of_its_oxygens_on_Si": 0.3, "share_of_its_oxygens_on_Hf": 0.4}, "Na": {"effective_coordination_number": 4.89, "oxygen_bond_angstrom": 2.4, "share_of_its_oxygens_on_Si": 0.52, "share_of_its_oxygens_on_Hf": 0.45}}, "Si_O_Si_bridges": 41, "oxygens_on_one_Si": 14, "O_O_bonds": 0}, "structure_from_the_learned_potentials": {"cell_angstrom": [10.5, 10.5, 29.0], "elements": "O O O O O O Si O O O O O Si Si O O Si O O Si O O Si Si O O O Si O Si Si O O O O O Si O O O Si O O Si Si Si O Si Si Si Si Si O O Si Si O O O O O Si O O Si O O O O O O O Hf O Hf Hf O Hf Hf Hf O Hf O O O O O O O Hf Hf O Hf Hf O O O O Hf O O O Hf O O O O Hf O O O O O Hf O O O Hf Hf Hf O Hf O O O Hf Hf O O O O O O O O O O Hf Hf O O O Hf O O Na O O Na O O Mo Na O Mo O Na O O Na Na", "tags": "11011101000011110100001111110101011001101010001011111001111110011000000121112121222212212121211121221121211211122111211112222122112212222121112211111111111111111", "positions_angstrom": [[8.528, 7.226, 10.346], [4.981, 2.299, 9.767], [5.738, 10.232, 6.39], [7.543, 5.896, 12.452], [3.552, 6.098, 13.97], [2.348, 2.168, 9.356], [6.43, 6.566, 7.618], [1.883, 5.939, 11.832], [1.25, 0.537, 7.503], [0.655, 1.933, 5.382], [3.642, 8.702, 6.828], [6.142, 5.999, 9.14], [3.287, 5.44, 12.518], [5.048, 6.713, 10.19], [9.995, 1.483, 9.228], [5.902, 1.727, 13.934], [0.728, 7.141, 8.019], [1.181, 10.197, 9.848], [9.621, 7.134, 5.472], [8.644, 1.46, 8.357], [10.139, 5.967, 7.776], [3.02, 0.403, 5.71], [3.501, 8.542, 19.898], [8.28, 9.391, 13.887], [7.896, 8.537, 12.59], [6.711, 3.975, 10.926], [0.301, 8.002, 12.15], [3.658, 6.762, 15.489], [0.461, 9.756, 5.277], [7.546, 7.333, 11.562], [0.999, 1.764, 8.539], [4.335, 5.713, 11.271], [2.16, 6.698, 7.366], [0.913, 7.216, 9.639], [4.814, 10.269, 16.475], [4.944, 6.432, 6.903], [1.363, 0.512, 5.886], [7.592, 2.467, 9.103], [9.878, 9.269, 14.214], [7.773, 0.113, 8.131], [3.714, 1.299, 9.561], [8.379, 9.39, 5.96], [7.928, 3.171, 13.06], [7.14, 9.61, 7.017], [4.124, 10.233, 6.767], [3.674, 7.267, 7.538], [5.628, 4.246, 13.369], [10.28, 2.947, 6.367], [1.449, 7.355, 11.175], [0.719, 9.104, 13.302], [2.131, 10.045, 11.067], [6.488, 2.497, 10.285], [2.326, 6.62, 16.378], [0.056, 8.493, 7.423], [9.87, 8.713, 5.97], [7.239, 1.67, 13.007], [1.264, 10.441, 12.475], [2.633, 8.475, 11.3], [3.137, 3.811, 12.841], [1.899, 8.778, 14.313], [0.696, 3.396, 15.096], [9.252, 5.818, 6.42], [8.962, 2.128, 6.905], [5.984, 7.664, 11.096], [6.968, 4.404, 12.49], [9.746, 4.379, 5.776], [3.961, 7.389, 9.134], [6.796, 8.162, 7.681], [7.65, 5.815, 6.825], [4.055, 0.388, 8.261], [0.745, 3.134, 7.683], [6.828, 1.406, 11.444], [5.199, 6.743, 22.193], [3.457, 4.716, 18.119], [5.26, 0.622, 18.386], [6.006, 8.475, 16.446], [5.198, 2.859, 23.666], [7.006, 8.398, 19.619], [3.448, 4.155, 23.296], [3.272, 10.104, 15.147], [1.699, 2.86, 23.668], [6.95, 9.406, 23.294], [10.449, 0.376, 21.908], [6.948, 2.905, 21.712], [6.67, 1.948, 17.99], [5.201, 8.111, 23.664], [5.198, 0.052, 23.718], [1.986, 10.496, 16.454], [3.446, 2.904, 21.711], [1.784, 5.932, 18.396], [3.449, 9.406, 23.294], [0.249, 2.137, 17.847], [6.946, 4.155, 23.296], [8.716, 5.746, 18.212], [4.259, 8.286, 15.158], [1.708, 4.305, 19.83], [3.449, 0.377, 21.904], [3.323, 1.362, 14.053], [8.696, 6.742, 22.194], [10.452, 8.156, 21.708], [3.457, 1.63, 18.208], [5.252, 1.706, 20.124], [10.449, 9.403, 23.295], [1.592, 1.742, 20.076], [3.45, 5.628, 21.907], [10.357, 7.089, 17.976], [6.704, 9.666, 17.968], [1.698, 6.741, 22.192], [8.727, 1.904, 20.06], [8.762, 4.352, 19.663], [5.565, 6.872, 20.126], [8.699, 8.11, 23.665], [8.698, 0.052, 23.723], [6.998, 3.139, 19.595], [5.179, 4.203, 19.867], [4.309, 3.41, 15.601], [10.449, 2.903, 21.714], [10.46, 3.177, 19.643], [10.313, 8.388, 19.584], [3.424, 3.187, 19.591], [8.625, 9.455, 19.91], [5.2, 1.492, 22.193], [3.45, 8.155, 21.709], [1.698, 5.301, 23.719], [5.198, 5.301, 23.721], [5.192, 5.768, 18.494], [1.698, 1.492, 22.196], [8.7, 2.861, 23.669], [5.021, 6.427, 16.394], [2.22, 9.496, 19.61], [8.695, 5.301, 23.722], [6.947, 5.628, 21.906], [1.405, 6.962, 20.095], [6.952, 8.156, 21.708], [1.698, 8.11, 23.663], [6.951, 0.38, 21.906], [1.699, 0.051, 23.721], [1.576, 0.554, 18.352], [10.448, 4.155, 23.298], [0.051, 9.818, 18.199], [3.518, 7.323, 18.789], [8.64, 6.956, 19.962], [8.7, 1.493, 22.197], [10.446, 5.628, 21.908], [0.103, 4.588, 17.945], [8.528, 5.135, 9.612], [6.993, 7.207, 17.851], [6.879, 4.668, 18.089], [0.578, 8.465, 16.298], [3.504, 0.446, 10.936], [8.869, 4.779, 16.236], [10.035, 3.362, 16.376], [1.258, 2.225, 13.238], [8.148, 0.475, 13.522], [4.373, 2.881, 14.018], [4.886, 9.416, 19.714], [6.873, 3.38, 16.186], [7.4, 8.92, 15.143], [8.886, 2.121, 15.995], [8.639, 0.547, 18.148], [9.671, 9.137, 9.894]]}, "structure_after_r2SCAN": {"cell_angstrom": [10.5, 10.5, 29.0], "elements": "O O O O O O Si O O O O O Si Si O O Si O O Si O O Si Si O O O Si O Si Si O O O O O Si O O O Si O O Si Si Si O Si Si Si Si Si O O Si Si O O O O O Si O O Si O O O O O O O Hf O Hf Hf O Hf Hf Hf O Hf O O O O O O O Hf Hf O Hf Hf O O O O Hf O O O Hf O O O O Hf O O O O O Hf O O O Hf Hf Hf O Hf O O O Hf Hf O O O O O O O O O O Hf Hf O O O Hf O O Na O O Na O O Mo Na O Mo O Na O O Na Na", "tags": "11011101000011110100001111110101011001101010001011111001111110011000000121112121222212212121211121221121211211122111211112222122112212222121112211111111111111111", "positions_angstrom": [[8.545, 7.385, 10.172], [5.01, 2.412, 9.668], [5.738, 10.232, 6.39], [7.609, 6.081, 12.298], [3.641, 6.235, 13.885], [2.394, 2.256, 9.253], [6.43, 6.566, 7.618], [1.971, 6.06, 11.768], [1.25, 0.537, 7.503], [0.655, 1.933, 5.382], [3.642, 8.702, 6.828], [6.142, 5.999, 9.14], [3.36, 5.55, 12.473], [5.095, 6.785, 10.167], [9.986, 1.509, 9.225], [6.107, 1.982, 14.024], [0.728, 7.141, 8.019], [1.25, 10.434, 9.819], [9.621, 7.134, 5.472], [8.644, 1.46, 8.357], [10.139, 5.967, 7.776], [3.02, 0.403, 5.71], [3.626, 8.798, 19.721], [8.354, 9.573, 13.722], [8.006, 8.766, 12.37], [6.749, 4.108, 10.846], [0.365, 8.135, 12.068], [3.757, 6.963, 15.369], [0.461, 9.756, 5.277], [7.597, 7.517, 11.416], [0.999, 1.764, 8.539], [4.432, 5.802, 11.258], [2.16, 6.698, 7.366], [0.935, 7.288, 9.618], [4.847, 10.438, 16.33], [4.944, 6.432, 6.903], [1.363, 0.512, 5.886], [7.606, 2.479, 9.093], [9.93, 9.4, 14.105], [7.773, 0.113, 8.131], [3.752, 1.398, 9.503], [8.379, 9.39, 5.96], [8.059, 3.376, 12.925], [7.14, 9.61, 7.017], [4.124, 10.233, 6.767], [3.674, 7.267, 7.538], [5.743, 4.42, 13.318], [10.28, 2.947, 6.367], [1.52, 7.469, 11.129], [0.787, 9.223, 13.24], [2.202, 10.195, 11.033], [6.493, 2.614, 10.258], [2.418, 6.856, 16.235], [0.056, 8.493, 7.423], [9.87, 8.713, 5.97], [7.356, 1.882, 12.987], [1.332, 10.569, 12.422], [2.677, 8.617, 11.187], [3.259, 3.925, 12.754], [1.975, 8.873, 14.21], [0.835, 3.674, 14.909], [9.252, 5.818, 6.42], [8.962, 2.128, 6.905], [6.021, 7.818, 10.982], [7.05, 4.583, 12.394], [9.746, 4.379, 5.776], [3.961, 7.389, 9.134], [6.796, 8.162, 7.681], [7.65, 5.815, 6.825], [4.055, 0.388, 8.261], [0.745, 3.134, 7.683], [6.768, 1.585, 11.479], [5.308, 7.019, 22.001], [3.557, 4.952, 17.949], [5.355, 0.868, 18.207], [6.092, 8.678, 16.298], [5.307, 3.135, 23.475], [7.117, 8.664, 19.436], [3.557, 4.431, 23.105], [3.359, 10.26, 15.007], [1.808, 3.136, 23.477], [7.059, 9.682, 23.102], [10.558, 0.653, 21.716], [7.057, 3.182, 21.52], [6.761, 2.186, 17.786], [5.31, 8.388, 23.472], [5.307, 0.328, 23.527], [2.031, 10.763, 16.218], [3.555, 3.181, 21.52], [1.882, 6.181, 18.252], [3.558, 9.682, 23.102], [0.348, 2.395, 17.632], [7.055, 4.432, 23.104], [8.816, 5.999, 18.032], [4.365, 8.461, 14.964], [1.808, 4.577, 19.662], [3.558, 0.654, 21.713], [3.527, 1.495, 13.867], [8.805, 7.018, 22.002], [10.561, 8.432, 21.516], [3.562, 1.877, 17.997], [5.352, 1.958, 19.92], [10.558, 9.679, 23.104], [1.702, 2.012, 19.863], [3.559, 5.904, 21.715], [10.463, 7.325, 17.81], [6.803, 9.909, 17.753], [1.807, 7.018, 22.0], [8.839, 2.17, 19.845], [8.866, 4.62, 19.478], [5.685, 7.132, 19.934], [8.808, 8.387, 23.473], [8.807, 0.328, 23.532], [7.105, 3.384, 19.404], [5.281, 4.45, 19.696], [4.319, 3.578, 15.513], [10.558, 3.179, 21.522], [10.557, 3.435, 19.46], [10.398, 8.644, 19.409], [3.522, 3.432, 19.404], [8.724, 9.726, 19.714], [5.309, 1.768, 22.002], [3.559, 8.431, 21.518], [1.807, 5.577, 23.528], [5.307, 5.578, 23.529], [5.293, 5.993, 18.346], [1.807, 1.768, 22.004], [8.809, 3.137, 23.477], [5.12, 6.627, 16.247], [2.383, 9.784, 19.391], [8.804, 5.578, 23.531], [7.056, 5.904, 21.715], [1.532, 7.264, 19.907], [7.061, 8.432, 21.517], [1.807, 8.386, 23.471], [7.06, 0.656, 21.714], [1.808, 0.327, 23.53], [1.686, 0.81, 18.163], [10.556, 4.432, 23.106], [0.17, 10.07, 18.025], [3.64, 7.576, 18.607], [8.747, 7.228, 19.768], [8.809, 1.769, 22.005], [10.555, 5.904, 21.717], [0.204, 4.825, 17.759], [8.566, 5.246, 9.635], [7.129, 7.449, 17.649], [6.981, 4.904, 17.9], [0.682, 8.68, 16.19], [3.572, 0.585, 10.902], [8.993, 5.023, 16.04], [10.16, 3.61, 16.18], [1.35, 2.343, 13.22], [8.298, 0.666, 13.371], [4.5, 3.034, 13.949], [5.018, 9.663, 19.531], [7.008, 3.621, 16.031], [7.414, 9.103, 14.914], [9.016, 2.371, 15.754], [8.744, 0.795, 17.94], [9.774, 9.262, 9.978]]}, "run_times": ["melt and quench of 2 cells with the learned potential PET-MAD, 64 runs (161 atoms): 1,928 to 7,036 s each on 4 vCPUs (AMD EPYC, Intel Xeon).", "r²SCAN relaxation, 127 runs (161 atoms): 103 to 718 s each on 16 vCPUs (AMD EPYC, Intel Xeon).", "HSE06 single point, 4 runs (161 atoms): 745 to 790 s each on 16 vCPUs (AMD EPYC, Intel Xeon)."]}